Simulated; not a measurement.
{"formula": "KNaYF5", "space_group": "C2/c", "property": "refractive index and optical absorption", "method": {"name": "r²SCAN by independent particles, moved to HSE06's gap, without excitons, local fields, phonons or spin–orbit coupling", "program": "dft", "known_error": "In our tests on 54 crystals with direct gaps over 1.2 eV, it missed the refractive index measured below the gap by 3% on average, while Abbe numbers were about a quarter too high, and absorption near the edge was often only half the measured."}, "notes": ["The onsets rest on HSE06's gap, which is too narrow in such halides, and leave out excitons, which lower a real edge and so take back part of that error. In our tests on five, that gap lay from 1.5 eV under the measured edge of absorption to 0.3 above it.", "The remaining notes are on the crystal's structure and ground state.", "The gap of a halide in r²SCAN is typically 25 to 35% too narrow, by our tests."], "structure": {"cell": {"a": 7.282, "b": 10.54, "c": 8.207, "beta": 110.82}, "sites": [["K", "4e", 0, 0.3398, 0.25], ["Na", "4e", 0, 0.6809, 0.25], ["Y", "4a", 0, 0, 0], ["F", "4e", 0, 0.0767, 0.25], ["F", "8f", 0.1067, 0.185, 0.6052], ["F", "8f", 0.1955, 0.4493, 0.9331]], "relaxed_in": "r²SCAN", "starting_structure": "a calculated one from the Alexandria database"}, "values": {"refractive_index_at_long_wavelengths": 1.36, "electronic_permittivity": 1.85, "refractive_index_at_589_nm": 1.37, "refractive_index_at_589_nm_by_polarisation": {"along c": 1.36, "along b": 1.37, "perpendicular to the bc plane": 1.38}, "birefringence_at_long_wavelengths": 0.018, "birefringence_at_589_nm": 0.019, "abbe_number": 92, "onset_of_direct_absorption_at_1_per_μm_eV": 8.6, "onset_above_band_gap_eV": 0.15, "onset_of_direct_absorption_at_10_per_μm_eV": 9.4, "direct_absorption_at_589_nm_per_μm": 0, "efficiency_of_an_ideal_solar_cell_0.5_μm_thick_by_direct_absorption_percent": 0.0}, "ground_state": {"method": "r²SCAN", "program": "dft", "energy_above_hull_meV_per_atom": 92, "magnetic_order": "none"}, "notes_on_the_results": {"notes": ["Every transition is moved up by 1.32 eV, which makes the least direct gap 8.45 eV, as in HSE06. That is also its band gap.", "The transition across r²SCAN's least direct gap, at Γ, is forbidden or nearly so: its Kane energy 2|p|²/m is under 0.01 eV. The first transition at that point whose mean Kane energy is 1 eV or more lies 0.10 eV higher.", "Some polarisation reaches 1 per μm at 8.56 eV, and at 8.66 eV all of them do, a spread of 0.10 eV. The first polarisation lies at 3° from a and the last nearly perpendicular to the ab plane, 84° apart.", "Up to 15 eV, the mean ε₂, smoothed by 0.1 eV, has peaks of 2.3 at 11.0 eV and 1.5 at 12.0 eV."]}, "run_times": {"this_property": ["HSE06 single point with band energies (16 atoms, 3×3×3 k-mesh, bands at 5 k-points): 20 s on 16 vCPUs (Intel Xeon).", "r²SCAN single point with independent-particle optics (16 atoms, 63 k-points, 141 bands, k·p interpolation between the k-points): 1.9 min on 4 vCPUs (Intel Xeon).", "r²SCAN single point with independent-particle optics (16 atoms, 63 k-points, 1 k-point for the optics, 53 empty bands): 34 s on 4 vCPUs (Intel Xeon).", "Together these used 15 vCPU-minutes."]}}